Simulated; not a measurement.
{"formula": "Cu2CdSiS4", "space_group": "Pmn2_1", "property": "relaxed structure and ground state", "method": {"name": "r²SCAN+D4", "program": "dft", "in_general": "The crystal is relaxed with density functional theory in a plane-wave PAW code, using r²SCAN+D4, with spin. That is r²SCAN, a meta-GGA functional, with the D4 correction for dispersion forces. DFT starts from a learned potential's guess (PET-MAD or PET-OMat) where that lies near the starting structure, and from the starting structure too where the guess goes far. A few collinear magnetic orders are tried wherever a moment survives, and the relaxation keeps the starting symmetry unless such an order lowers it. All this is at 0 K, for perfectly ordered crystals, without zero-point energy, spin–orbit coupling or a Hubbard U. D4 adds an attraction between pairs of atoms, whose strength goes by their elements, their numbers of neighbours and their estimated charges, and a term for triples. For many elements the pairs' strength can change abruptly with the number of neighbours, which put steps of up to 40 meV per atom in the energies of their measured crystals as we scaled the cells. Such steps turned up with Be, Na, Mg, K, Ca, Cr, Mn, Fe, Co, Ni, Rb, Sr, Tc, Ru, Pd, In, Sn, Cs, Ba, Eu, Re, Os, Tl and Pb, though seldom with some of them. Smaller ones, of up to about 7 meV per atom, also turned up with some of the other elements, most often Mo and W."}, "values": {"volume_Å3_per_atom": 18.88, "density_g_per_cm3": 4.35, "formation_energy_eV_per_atom": -0.646, "band_gap_eV": 1.49, "least_direct_gap_eV": 1.49, "magnetic_order": "none"}, "structure": {"cell": {"a": 7.579, "b": 6.411, "c": 6.216}, "sites": [["Cu", "4b", 0.2484, 0.1753, 0], ["Cd", "2a", 0, 0.3468, 0.4971], ["Si", "2a", 0, 0.681, 0.9933], ["S", "2a", 0, 0.3584, 0.9041], ["S", "2a", 0, 0.7088, 0.3363], ["S", "4b", 0.2242, 0.8409, 0.865]], "relaxed_in": "r²SCAN+D4", "starting_structure": "a calculated one from the Materials Project", "before_relaxation": {"space_group": "Pmn2_1", "cell": {"a": 7.661, "b": 6.495, "c": 6.284}, "sites": [["Cu", "4b", 0.2482, 0.1756, 0], ["Cd", "2a", 0, 0.349, 0.497], ["Si", "2a", 0, 0.6812, 0.993], ["S", "2a", 0, 0.3594, 0.9047], ["S", "2a", 0, 0.7099, 0.3356], ["S", "4b", 0.2239, 0.8411, 0.8655]]}}, "notes_on_the_results": {"notes": ["Relaxed Cu₂CdSiS₄: space group Pmn2_1, 16 atoms in the primitive cell, 18.88 Å³ per atom, 4.35 g/cm³", "Neighbours: Cu has 4 S at 2.28 to 2.31 Å [CuS₄ tetrahedron, angles 102 to 114°]. Cd has 4 S (2 at 2.53 and 2 at 2.55 Å) [CdS₄ tetrahedron]. Si has 4 S at 2.14 Å [SiS₄ tetrahedron, angles 105 to 111°]. S1 has 1 Si at 2.14 Å, 2 Cu at 2.30 Å and 1 Cd at 2.53 Å. S2 has 1 Si at 2.14 Å, 2 Cu at 2.29 Å and 1 Cd at 2.53 Å. S3 has 1 Si at 2.14 Å, 2 Cu at 2.28 and 2.31 Å and 1 Cd at 2.55 Å. The shortest Cu–Cd distance is 3.61 Å, Cu–Si 3.69 Å, Cd–Si 3.76 Å and Cu–Cu 3.76 Å.", "Formation energy: −0.646 eV per atom, from fcc Cu (space group Fm-3m), hcp Cd (space group P6_3/mmc), Si (space group Fd-3m) and orthorhombic S₈ (space group Fddd).", "Magnetism: no moments survive from a start with parallel spins.", "Band gap (r²SCAN+D4): 1.49 eV, direct, at Γ."]}, "run_times": {"this_calculation": ["r²SCAN+D4 single point, 2 runs (16 atoms): 20 s (36 k-points, spin-polarised) and 26 s (150 k-points) on 4 vCPUs (AMD EPYC).", "r²SCAN+D4 relaxation (16 atoms, 36 k-points, 5 steps): 21 s on 4 vCPUs (AMD EPYC).", "r²SCAN+D4 single point with band energies (16 atoms, 36 k-points, bands at 72 k-points): 10 s on 16 vCPUs (AMD EPYC).", "r²SCAN+D4 single point with band energies (16 atoms, 36 k-points, bands at 4 k-points): 12 s on 4 vCPUs (AMD EPYC).", "Together these used 7.9 vCPU-minutes."]}}